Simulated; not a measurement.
{"formula": "KScTeSe", "space_group": "R3m", "property": "relaxed structure and formation energy", "method": {"name": "r²SCAN+rVV10", "program": "dft"}, "notes": ["A learned potential took the relaxation's first steps, and DFT finished it. No distortion of lower symmetry was looked for, except any that an order of spins or orbitals brings, so the crystal may be unstable against one.", "The values with spin–orbit coupling rest on a further run, with no atom moved. All the others leave it out.", "The hull is built from a list of measured and predicted phases of these elements, in the same method. Most of those were relaxed by a learned potential and then loosely by DFT, which in a few left the potential's cell as it was.", "In our tests the cohesive energies of 22 transition metals missed by 0.4 eV per atom on average, and a compound carries its elements' errors in proportion.", "Our list of phases has no other structure of this formula, so none was compared.", "Without spin–orbit coupling, a narrow gap in r²SCAN+rVV10 of a compound of Sb, Te, Hg or Tl can be too wide as well as too narrow.", "With spin–orbit coupling a gap in r²SCAN+rVV10 is usually too narrow, so it needn't be nearer the real one than the gap without."], "values": {"formation_energy_eV_per_atom": -1.672, "energy_above_hull_meV_per_atom": 16, "cohesive_energy_eV_per_atom": 4.26, "band_gap_eV": 1.14, "gap_is_direct": false, "least_direct_gap_eV": 1.72, "density_g_per_cm3": 4.21, "volume_Å3_per_atom": 28.68, "magnetic_order": "none", "formation_energy_with_spin_orbit_eV_per_atom": -1.667, "band_gap_with_spin_orbit_eV": 0.89, "least_direct_gap_with_spin_orbit_eV": 1.46, "dimensions_of_bonding": 3, "is_polar": true, "nearest_neighbours_Å": {"Sc–Se": 2.76, "Sc–Te": 2.92, "K–Se": 3.26}, "neighbours": {"K": "3 Se at 3.26 Å and 3 Te at 3.43 Å [KSe₃Te₃ octahedron, angles 74 to 104°]", "Sc": "3 Se at 2.76 Å and 3 Te at 2.92 Å [ScSe₃Te₃ octahedron, angles 87 to 96°]", "Te": "3 Sc at 2.92 Å and 3 K at 3.43 Å", "Se": "3 Sc at 2.76 Å and 3 K at 3.26 Å"}, "lowest_mixture_of_other_formulas": [{"formula": "KScSe2", "space_group": "R-3m", "share_of_atoms": 0.5, "formation_energy_eV_per_atom": -1.891, "structure_is_by_analogy": true}, {"formula": "KScTe2", "space_group": "R-3m", "share_of_atoms": 0.5, "formation_energy_eV_per_atom": -1.485, "structure_is_by_analogy": true}], "energy_above_that_mixture_meV_per_atom": 16}, "structure": {"cell": {"a": 4.118, "c": 23.435}, "sites": [["K", "3a", 0, 0, 0], ["Sc", "3a", 0, 0, 0.4884], ["Te", "3a", 0, 0, 0.2277], ["Se", "3a", 0, 0, 0.7616]], "relaxed_in": "r²SCAN+rVV10", "before_relaxation": {"source": "a calculated one from the Open Quantum Materials Database", "space_group": "R3m", "cell": {"a": 4.15, "c": 23.781}, "sites": [["K", "3a", 0, 0, 0], ["Sc", "3a", 0, 0, 0.4883], ["Te", "3a", 0, 0, 0.2272], ["Se", "3a", 0, 0, 0.7623]]}}, "notes_on_the_results": {"notes": ["Through its 3 Te and 3 Se, Sc shares edges with 6 Sc. That count leaves out K.", "The formation energy is relative to bcc K, hcp Sc (ferromagnetic in r²SCAN+rVV10, unlike the real metal; the moments lower that metal by about 40 meV per Sc atom), trigonal Te and trigonal Se.", "No moments survive from a start with parallel spins.", "The band gap is indirect, from Γ to the zone-boundary point k = (0, 0.5, 1). The least direct gap lies at Γ. Here k is in the reciprocal axes of the conventional cell."], "on_the_method": {"known_error": "On compounds with a large volume per atom in our tests, it missed measured formation enthalpies by 0.06 eV per atom and volumes by 1.7% on average. Its competing phases and elements may have used any of our builds. Put on one zero, their energies agreed within 0.13 meV per atom in nine of ten, but about one magnetic run in fifty ended in another state."}}, "run_times": {"relaxation_and_ground_state": ["The learned potential PET-MAD, first guess at the structure, which DFT may not use (4 atoms): 11 s on 4 vCPUs (AMD EPYC).", "r²SCAN+rVV10 single point, 3 runs (4 atoms): from 5 s (50 k-points) to 11 s (100 k-points, spin-polarised) on 4 vCPUs, summing to 22 s.", "r²SCAN+rVV10 relaxation (4 atoms, 100 k-points, 5 steps): 16 s on 4 vCPUs (Intel Xeon).", "r²SCAN+rVV10 single point with band energies, 2 runs (4 atoms, 100 k-points): 11 s (bands at 68 k-points) and 12 s (bands at 8 k-points) on 4 vCPUs (Intel Xeon).", "r²SCAN+rVV10+SOC single point with band energies (4 atoms, 50 k-points, bands at 10 k-points): 12 s on 4 vCPUs (Intel Xeon).", "r²SCAN+rVV10+SOC single point with band energies (4 atoms, 50 k-points, with a search for the band edges over many further k-points): 6 s on 16 vCPUs (Intel Xeon).", "Together these used 7.2 vCPU-minutes."]}}